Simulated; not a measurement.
{"formula": "LaNiRuSi2", "space_group": "I-4m2", "property": "surface energy and work function", "of": {"face": "(1 0 1)", "terminations": ["Si, with Ru at 0.44 Å beneath it as cut", "Si, with Ni at 0.44 Å beneath it as cut"]}, "method": {"name": "r²SCAN on a slab", "program": "dft", "known_error": "In our r²SCAN tests, work functions were 0.2 eV too low on average and up to 0.7 (37 faces of 16 crystals), and five elements' mean surface energies within 21% of measurement; compounds' are untested."}, "notes": ["The slab has no spin, so any moment that Ni would take up at the face is left out.", "The surface stress is rough: in our test on one face of a metal, it went from 0.8 to 1.9 N/m with the mesh and the thickness.", "The cut breaks 17.7 La–Si (3.18 Å), 8.8 Ni–Ru (2.85 Å), 4.4 La–La (4.04 Å), 4.4 La–Ni (3.31 Å), 4.4 La–Ru (3.31 Å), 4.4 Ni–Si (2.36 Å) and 4.4 Ru–Si (2.36 Å) bonds per nm², for the two new faces together.", "The slab's two sides differ, so its energy and stress are their means, and any pair of numbers is in the order of the terminations.", "The slab is bare and stoichiometric. A learned potential (PET-OMat) chose its cut and starting positions, from which r²SCAN relaxed it, with its middle held. A reconstruction may have been missed, and no other thickness was tried."], "structure": {"cell": {"a": 4.035, "c": 10.475}, "sites": [["La", "2a", 0, 0, 0], ["Ni", "2c", 0, 0.5, 0.25], ["Ru", "2d", 0, 0.5, 0.75], ["Si", "4e", 0, 0, 0.3661]], "relaxed_in": "r²SCAN", "starting_structure": "a calculated one from the Alexandria database", "slab": {"atoms": 20, "thickness_A": 15.1, "surface_cell": {"a": 4.04, "b": 5.96, "gamma": 109.8}}}, "values": {"mean_surface_energy_J_per_m2": 1.68, "work_function_eV": [4.61, 4.57], "mean_tensile_surface_stress_averaged_over_directions_N_per_m": 2.1, "outer_atoms_move_out_from_slab_middle_A": [{"Si": -0.02}, {"Si": -0.04}]}, "ground_state": {"method": "r²SCAN", "program": "dft", "energy_above_hull_meV_per_atom": 36, "magnetic_order": "none"}, "notes_on_the_results": {"notes": ["Another cut of this face gives 1.72 J/m², as the mean of its two sides."]}, "run_times": {"this_property": ["The learned potential PET-OMat, first guess at the structure, which DFT may not use (5 atoms): 7 s on 4 vCPUs (Intel Xeon).", "The learned potential PET-OMat, screening and relaxations of candidate slabs, 3 runs (at most 112 atoms): from 25 s (1 face) to 2.6 min (12 faces) on 16 vCPUs, summing to 4.0 min.", "r²SCAN relaxation in a fixed cell, 6 runs (cell with vacuum): from 32 s (15 atoms, 81 k-points, 5 steps) to 2.2 min (30 atoms, 45 k-points, 5 steps) on 16 vCPUs (Intel Xeon), summing to 8.5 min.", "r²SCAN single point, 8 runs: from 40 s (15 atoms, 196 k-points, cell with vacuum) to 2.0 min (30 atoms, 98 k-points, cell with vacuum) on 16 vCPUs (Intel Xeon), summing to 9.7 min.", "r²SCAN single point, 3 runs (5 atoms): from 82 s (2,548 k-points) to 2.9 min (2,450 k-points) on 4 vCPUs (Intel Xeon), summing to 6.5 min.", "Together these used 6.4 vCPU-hours.", "These runs were for 6 cuts of its faces together."]}}